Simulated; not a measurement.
{"formula": "Ca3Au2Sn", "space_group": "P4/mmm", "property": "plasma frequency and Fermi velocity", "method": {"name": "r²SCAN", "program": "The DFT code and BoltzTraP2 26.3.1", "known_error": "In our tests on 28 metals, its plasma frequencies missed the measured ones by 13% in the median and were mostly too high, most of all in the magnets Fe and FeSn, at 1.7 and 2.6 times the measured."}, "notes": ["BoltzTraP2 interpolated the bands from 860 irreducible k-points. The sums over the Fermi surface are at 300 K, without spin–orbit coupling. The plasma frequency is Drude's, unscreened. All electrons are taken to have one mean free path λ, which isn't calculated. Correlations that make electrons heavier are left out."], "values": {"plasma_frequency_eV": 5.88, "rms_fermi_velocity_1e5_m_per_s": 8.73, "resistivity_times_mean_free_path_1e-16_ohm_m2": 13.1, "lowest_plasma_frequency_eV": 4.28, "highest_plasma_frequency_eV": 6.53, "resistivity_times_mean_free_path_along_best_axis_1e-16_ohm_m2": 10.4, "resistivity_times_mean_free_path_along_worst_axis_1e-16_ohm_m2": 27.6}, "structure": {"cell": {"a": 3.617, "c": 11.437}, "sites": [["Ca", "1a", 0, 0, 0], ["Ca", "2g", 0, 0, 0.3158], ["Au", "2h", 0.5, 0.5, 0.1592], ["Sn", "1d", 0.5, 0.5, 0.5]], "relaxed_in": "r²SCAN", "starting_structure": "a calculated one from the Alexandria database"}, "ground_state": {"method": "r²SCAN", "program": "dft", "energy_above_hull_meV_per_atom": 35, "magnetic_order": "none"}, "notes_on_the_results": {"notes": ["The plasma frequency is 6.53 eV in the ab plane and 4.28 along c, with a root mean square of 5.88. On their own k-mesh, these sums have 0.43 states per eV and atom at the Fermi level.", "The resistivity times λ is 10.4 × 10⁻¹⁶ Ω m² in the ab plane and 27.6 along c, with a harmonic mean of 13.1."]}, "run_times": {"this_property": ["r²SCAN single point with band energies, 2 runs (6 atoms, 288 k-points): 16 s (bands at 60 k-points) and 23 s (bands at 140 k-points) on 4 vCPUs (AMD EPYC).", "r²SCAN single point with band energies, 5 runs (6 atoms, 288 k-points): from 9 s (bands at 355 k-points) to 15 s (bands at 320 k-points) on 16 vCPUs (AMD EPYC), summing to 65 s.", "BoltzTraP2, band interpolation and Boltzmann transport, 4 runs (6 atoms, 6 bands): from 14 s (60 irreducible k-points) to 18 s (860 irreducible k-points) on 4 vCPUs (AMD EPYC), summing to 63 s.", "Together these used 24 vCPU-minutes."]}}